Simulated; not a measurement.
{"formula": "Fr4NaCl5", "space_group": "R-3m", "property": "refractive index and optical absorption", "method": {"name": "r²SCAN+rVV10 by independent particles, moved to HSE06's gap, without excitons, local fields, phonons or spin–orbit coupling", "program": "dft", "known_error": "In our tests on 54 crystals with direct gaps over 1.2 eV, it missed the refractive index measured below the gap by 3% on average, while Abbe numbers were about a quarter too high, and absorption near the edge was often only half the measured."}, "notes": ["The onsets rest on HSE06's gap, which is too narrow in such halides, and leave out excitons, which lower a real edge and so take back part of that error. In our tests on five, that gap lay from 1.5 eV under the measured edge of absorption to 0.3 above it.", "The remaining notes are on the crystal's structure and ground state.", "Nearly all the compounds of Fr from which the hull is built are copies of like elements' compounds, so a missing competing phase is likelier than usual.", "The gap of a halide in r²SCAN+rVV10 is typically 25 to 35% too narrow, by our tests."], "caution": "Some of these results are doubtful; see the notes after them.", "values": {"refractive_index_at_long_wavelengths": 1.63, "electronic_permittivity": 2.67, "refractive_index_at_589_nm": 1.65, "refractive_index_at_589_nm_by_polarisation": {"across c": 1.65, "along c": 1.66}, "birefringence_at_long_wavelengths": 0.006, "birefringence_at_589_nm": 0.007, "abbe_number": 46, "onset_of_direct_absorption_at_1_per_μm_eV": 5.61, "onset_above_band_gap_eV": 0.18, "onset_of_direct_absorption_at_10_per_μm_eV": 6.44, "direct_absorption_at_589_nm_per_μm": 0, "efficiency_of_an_ideal_solar_cell_0.5_μm_thick_by_direct_absorption_percent": 0.0}, "structure": {"cell": {"a": 4.667, "c": 61.477}, "sites": [["Fr", "6c", 0, 0, 0.2028], ["Fr", "6c", 0, 0, 0.3915], ["Na", "3a", 0, 0, 0], ["Cl", "3b", 0, 0, 0.5], ["Cl", "6c", 0, 0, 0.0943], ["Cl", "6c", 0, 0, 0.3114]], "relaxed_in": "r²SCAN+rVV10", "starting_structure": "a guess, made by putting other elements into another crystal's structure, with its cell estimated from like compounds, by learned potentials and a fit to DFT's volumes"}, "ground_state": {"method": "r²SCAN+rVV10", "program": "dft", "energy_above_hull_meV_per_atom": 83, "magnetic_order": "none"}, "notes_on_the_results": {"notes": ["Every transition is moved up by 0.77 eV, which makes the least direct gap 5.47 eV, as in HSE06. The band gap in HSE06 is 5.43 eV, and without phonons nothing is absorbed between the two.", "The transition across r²SCAN+rVV10's least direct gap, at Γ, is allowed: its Kane energy 2|p|²/m is 1.72 eV, as a mean over polarisations (0.00 across c and 5.2 along c).", "Some polarisation reaches 1 per μm at 5.49 eV, and at 5.68 eV all of them do, a spread of 0.19 eV. By axis, it is first reached at 5.68 eV across c and 5.49 eV along c.", "Up to 12 eV, the mean ε₂, smoothed by 0.1 eV, has peaks of 2.3 at 8.7 eV, 4.1 at 10.7 eV and 3.7 at 11.7 eV.", "Spin–orbit coupling, which is left out, narrows the least direct gap by 0.08 eV, and may move the onsets by as much."]}, "run_times": {"this_property": ["HSE06 single point with band energies (10 atoms, 16 k-points, bands at 3 k-points): 38 s on 16 vCPUs (Intel Xeon).", "r²SCAN+rVV10 single point with independent-particle optics, 2 runs (10 atoms, 49 k-points): 69 s (1 k-point for the optics, 35 empty bands) and 6.4 min (65 empty bands, k·p interpolation between the k-points) on 4 vCPUs (Intel Xeon).", "Together these used 40 vCPU-minutes."]}}